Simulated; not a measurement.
{"formula": "Rb2B12H12", "space_group": "Fm-3", "property": "surface energy and band edges", "of": {"face": "(1 1 0)", "termination": "H (out of B2H3), with 2 H at 1.06 Å, B at 1.16 Å, B2H2 (out of B2H3) at 1.77 Å and B2H at 2.16 Å beneath it as cut"}, "method": {"name": "r²SCAN on a slab, with HSE06 for the band edges that are marked so", "program": "dft", "known_error": "In our tests on ten faces, ionisation energies were on average 0.4 eV off in HSE06 and 0.8 in r²SCAN, and up to 1.1 and 1.7 too low (MgO), and seven faces' affinities 0.3 and 0.4 eV off on average, and up to 0.9 and 1.2; the surface energy is untested."}, "notes": ["The band edges are the crystal's own, and leave out the face's states in the gap.", "The cut isn't flat, but goes round some atoms.", "The cut breaks 14.4 Rb–H (2.98 Å) bonds per nm², for the two new faces together.", "The slab is bare and stoichiometric. A learned potential (PET-OMat) chose its cut and starting positions, from which r²SCAN relaxed it, with its middle held. A reconstruction may have been missed.", "The remaining notes are on the crystal's structure and ground state.", "The gap in r²SCAN is typically 20 to 30% too narrow, by our tests."], "caution": "Some of these results are doubtful; see the notes after them.", "structure": {"cell": {"a": 10.843}, "sites": [["Rb", "8c", 0.25, 0.25, 0.25], ["B", "48h", 0, 0.0816, 0.1326], ["H", "48h", 0, 0.1384, 0.2273]], "relaxed_in": "r²SCAN", "starting_structure": "a calculated one from the Materials Project", "slab": {"atoms": 130, "thickness_A": 19.2, "surface_cell": {"a": 7.67, "b": 10.84, "gamma": 90.0}}}, "values": {"surface_energy_J_per_m2": 0.12, "ionisation_energy_eV": 7.59, "electron_affinity_eV": 1.57, "ionisation_energy_hse06_eV": 8.08, "electron_affinity_hse06_eV": 1.42, "gap_at_face_eV": 5.67, "filled_surface_states_above_valence_top_eV": 0.35, "tensile_surface_stress_averaged_over_directions_N_per_m": 0.0, "outer_atoms_move_out_from_slab_middle_A": {"H": -0.05}}, "ground_state": {"method": "r²SCAN", "program": "dft", "energy_above_hull_meV_per_atom": 0, "magnetic_order": "none"}, "notes_on_the_results": {"notes": ["The face is weakly bound and r²SCAN lacks long-range dispersion forces, so its surface energy may be too low.", "The gap is wider than any in our tests, so the band edges may be off by more than in those."]}, "run_times": {"this_property": ["The learned potential PET-OMat, first guess at the structure, which DFT may not use (26 atoms): 11 s on 4 vCPUs (AMD EPYC).", "The learned potential PET-OMat, screening and relaxations of candidate slabs, 5 runs: from 13 s (at most 128 atoms) to 4.8 min (at most 128 atoms, 4 faces) on 16 vCPUs, summing to 14 min.", "r²SCAN relaxation in a fixed cell, 6 runs (cell with vacuum): from 10 s (78 atoms, 9 k-points, 5 steps) to 90 s (208 atoms, 3 k-points, 6 steps) on 16 vCPUs, summing to 5.0 min.", "r²SCAN single point, 8 runs (cell with vacuum): from 6 s (52 atoms, 9 k-points) to 54 s (208 atoms, 6 k-points) on 16 vCPUs, summing to 3.4 min.", "r²SCAN single point, 4 runs: from 5 s (26 atoms, 36 k-points) to 9 s (52 atoms, 4 k-points, cell with vacuum) on 4 vCPUs (AMD EPYC), summing to 27 s.", "r²SCAN single point with band energies, 3 runs (cell with vacuum): from 12 s (78 atoms, 9 k-points, bands at 8 k-points) to 2.1 min (208 atoms, 6 k-points, bands at 17 k-points) on 16 vCPUs (AMD EPYC), summing to 3.1 min.", "r²SCAN single point with band energies, 2 runs (26 atoms, bands at 1 k-point): 3 s (16 k-points) and 3 s (3×3×3 k-mesh) on 4 vCPUs (AMD EPYC).", "HSE06 single point with band energies (26 atoms, 16 k-points, bands at 2 k-points): 6 s on 16 vCPUs (AMD EPYC).", "HSE06 single point, 3 runs (cell with vacuum): from 28 s (52 atoms, 4 k-points) to 56 s (130 atoms, 2 k-points) on 16 vCPUs, summing to 2.2 min.", "Together these used 7.5 vCPU-hours.", "These runs were for 3 cuts of its faces together."]}}